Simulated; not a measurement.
{"formula": "SrPb2O2Br2", "space_group": "C2/m", "property": "refractive index and optical absorption", "method": {"name": "r²SCAN+rVV10 by independent particles, moved to HSE06's gap, without excitons, local fields, phonons or spin–orbit coupling", "program": "dft", "known_error": "In our tests on 54 crystals with direct gaps over 1.2 eV, it missed the refractive index measured below the gap by 3% on average, while Abbe numbers were about a quarter too high, and absorption near the edge was often only half the measured."}, "notes": ["Local fields would lower the index and the absorption most for light polarised perpendicular to its layers. In our tests on four layered semiconductors, that index less the one within the layers was 0.2 to 0.6 too high, so a large birefringence may be half the real one, and a small one many times too small or of the wrong sign. If p, d or f levels of Pb form a band edge, spin–orbit coupling mixes them, which can brighten a weak or forbidden transition, though not one that parity forbids, and can shrink the spread between polarisations.", "The onsets share the error of HSE06's gap. In our tests on 150 semiconductors to which it gave 1 to 4 eV, HSE06 missed the measured gap by 0.3 eV on average, and was up to about 1 eV too narrow in ionic ones.", "In our tests on five halides of Tl or Pb, HSE06's gap with the coupling was 0.4 to 1.0 eV narrower than the measured one.", "Coordinates of k are in the reciprocal axes of the conventional cell.", "The remaining notes are on the crystal's structure and ground state.", "The gap in r²SCAN+rVV10 is typically 20 to 30% too narrow, by our tests.", "With spin–orbit coupling a gap in r²SCAN+rVV10 is usually too narrow, so it needn't be nearer the real one than the gap without."], "caution": "Some of these results are doubtful; see the notes after them.", "values": {"refractive_index_at_long_wavelengths": 2.08, "electronic_permittivity": 4.33, "refractive_index_at_589_nm": 2.16, "refractive_index_at_589_nm_by_polarisation": {"nearly perpendicular to the bc plane": 2.12, "at 8° from c": 2.15, "along b": 2.21}, "birefringence_at_long_wavelengths": 0.088, "birefringence_at_589_nm": 0.092, "abbe_number": 19, "onset_of_direct_absorption_at_1_per_μm_eV": 3.45, "onset_above_band_gap_eV": 0.07, "onset_of_direct_absorption_at_10_per_μm_eV": 4.45, "direct_absorption_at_589_nm_per_μm": 0, "efficiency_of_an_ideal_solar_cell_0.5_μm_thick_by_direct_absorption_percent": 1.4}, "structure": {"cell": {"a": 13.413, "b": 3.963, "c": 8.385, "beta": 127.38}, "sites": [["Sr", "2a", 0, 0, 0], ["Pb", "4i", 0.1775, 0, 0.7768], ["O", "4i", 0.2039, 0, 0.0699], ["Br", "4i", 0.4237, 0, 0.6727]], "relaxed_in": "r²SCAN+rVV10", "starting_structure": "a calculated one from the Alexandria database"}, "ground_state": {"method": "r²SCAN+rVV10", "program": "dft", "energy_above_hull_meV_per_atom": 21, "magnetic_order": "none"}, "notes_on_the_results": {"notes": ["Every transition is moved up by 0.59 eV, which makes the least direct gap 3.41 eV, as in HSE06. The band gap in HSE06 is 3.38 eV, and without phonons nothing is absorbed between the two.", "The transition across r²SCAN+rVV10's least direct gap, at a point near k = (0.93, 0, −0.29), is weak: its Kane energy 2|p|²/m is 0.67 eV, as a mean over polarisations. The first transition at that point whose mean Kane energy is 1 eV or more lies 1.69 eV higher.", "Some polarisation reaches 1 per μm at 3.41 eV, and at 4.10 eV all of them do, a spread of 0.69 eV. The first polarisation lies at 54° from c and the last along b, 90° apart.", "Up to 10 eV, the mean ε₂, smoothed by 0.1 eV, has a peak of 6.3 at 5.9 eV.", "Spin–orbit coupling, which is left out, narrows the least direct gap by 0.12 eV, and may move the onsets by as much."]}, "run_times": {"this_property": ["HSE06 single point with band energies (7 atoms, 72 k-points, bands at 4 k-points): 6 s on 16 vCPUs (AMD EPYC).", "r²SCAN+rVV10 single point with independent-particle optics (7 atoms, 108 k-points, 70 bands, k·p interpolation between the k-points): 22 s on 4 vCPUs (AMD EPYC).", "r²SCAN+rVV10 single point with independent-particle optics (7 atoms, 108 k-points, 1 k-point for the optics, 20 empty bands): 22 s on 4 vCPUs (Intel Xeon).", "Together these used 4.5 vCPU-minutes."]}}